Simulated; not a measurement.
{"defect": "a vacancy of O", "place": "4.3 Å into the amorphous Al₂O₃ from interface 2, monolayer WSe₂ over amorphous Al₂O₃", "stack": "amorphous Al₂O₃ on monolayer WSe₂", "series": ["the O vacancy in a stack of amorphous Al₂O₃ on monolayer WSe₂, by its depth at interface 2, monolayer WSe₂ over amorphous Al₂O₃"], "model": "The clean cell has 220 atoms and is 13.2 × 11.4 Å in the plane. It repeats 6 Å of monolayer WSe₂ and 13 Å of amorphous Al₂O₃, with no vacuum. The periodic stack alternates unstrained monolayer WSe₂ with amorphous Al₂O₃, whose outermost O atoms are 11 Å apart, across van der Waals gaps. The oxide's faces have 2.7 H atoms per nm², in six hydroxyl groups and one water molecule that is bound to Al. The oxide was melted and quenched alone, between flat walls, on the learned potential NEP89, and then annealed on the learned potential PET-MAD, while a restraint kept the film from polarising along the normal. This one was chosen from 8 that r²SCAN+rVV10 relaxed, by their energies, gaps, built-in fields and odd coordinations. r²SCAN+rVV10 aged it by keeping whichever of 126 local disturbances lowered it, and relaxed its atoms and its period. It is one model of many possible local structures.", "method": "Plane-wave PAW DFT in our DFT code, with waves that fade out about a cutoff of 510 eV and end at 561, the one k-point (¼, ¼, ¼) and 0.01 eV of Gaussian smearing. The meta-GGA r²SCAN and the screened hybrid HSE06 each relaxed all the atoms, at a fixed lattice. In this stack r²SCAN has rVV10 and HSE06 has D3(BJ), and the others have no dispersion. In the model that corrects for periodic images, the sheet has its bulk crystal's permittivities over one layer's spacing, and a further 0.6 Å of vacuum, with smoothed edges, parts it from the insulator on each side. That width was fitted to the far atoms' potentials in 58 charged states of such stacks with glasses, and in five with h-BN. The learned potential PET-MAD, which knows no charge, relaxed 44 starts near this site and proposed 15 forms. Rough neutral single points, and then the relaxed states' orbitals, suggested which charges could be stable with the Fermi level between about -1.6 and 3.2 eV on HSE06's scale below. No charge past ±4 was tried, nor past ±2 in a cell that differs from the clean one only by an O atom or an added H. r²SCAN relaxed the likeliest forms, and some that were built by rule, with the charge +2, +1 or 0. In each charge that it held, it also relaxed any new form among the lowest two that another learned potential found from those forms and 32 or more distortions. That search had two rounds, whose starts and forms are counted together, repeats included. The second had more and other distortions, and handed up to twice as many forms to r²SCAN. HSE06 relaxed the lowest of them and further starts, with the charge +2, +1 or 0. Each charge's lowest state was then solved again, in every functional, with a free spin and a search for lower electronic states. A charge counts only if it stays at the defect. Its periodic images are removed by this study's own solution of Komsa and Pasquarello's model, with a Gaussian charge and a fitted dipole between layers of calculated permittivity, lined up at the far atoms. As a check, HSE06 relaxed each state again in a cell of twice the area, without that search. A layer's band edges are calculated apart, in the same functional on a k-mesh, and lined up by the potential at its inner atoms. They are the bulk material's, and lack a thin layer's confinement, though a monolayer's are those of the lone sheet. A crystal's have r²SCAN's shift from spin–orbit coupling, which nothing else has, and a glass's lie in the tails of its bands. No energy has vibrations or temperature.", "known_errors": "Against 10 measured levels of dangling bonds at Si and SiC under SiO₂, HSE06 was 0.58 eV off on average (28% of the gap). That failed our check, as it did no better between like cases than predicting no change. On Si its +1/0 levels were on average 0.31 eV too low (28%), and its 0/−1 levels 0.13 eV too high (12%). On SiC those of a C adatom over a second-layer C, which may not be the measured centre, were 2.01 eV too high (62%). Against 46 measured levels of main-group defects in bulk crystals, placed in the middle of such stacks' channels, HSE06 gave a value for 43, and was 0.13 eV off on average (7% of the gap). That missed our marks, but beat predicting no change between like cases. Against 24 measured levels of transition metals placed likewise, HSE06 was 0.18 eV off on average (13% of the gap). That passed our check. Against 9 measured levels in insulators, which are less surely assigned, HSE06 gave a value for 7, and was 0.54 eV off on average (8% of the insulator's calculated gap), mostly too low. That missed our marks, but beat predicting no change between like cases. Against 36 measured valence offsets at insulators, HSE06 was 0.73 eV off on average (36% of their size), mostly too low. That missed our marks, but beat predicting no change between like cases. HSE06's isotropic hyperfine couplings were a median of 22% from 9 measured ones. That missed our marks, but beat predicting no change between like cases. A 4×4 k-mesh moved r²SCAN's formation energies of seven defects by up to 0.03 eV (about 1%) in a stack on Si that is 12 Å wide, and a Si vacancy's by 0.18 eV (about 5%) in one of 11 Å. The search for forms had one round unless the method says two, and it can miss a lower one, above all in a glass. After one round, a harder search put some charge over 0.1 eV lower in r²SCAN in 18 of 70 random defects, by 0.55 eV on average (19% of those formation energies) and up to 1.3. After two, a third round did so in 8 of 50 others, by 0.47 eV on average (23% of those formation energies) and up to 1.0. A state with fewer than two unpaired electrons had our DFT code's light search for lower electronic states, and its standard one lowered none of 180 such states. In 139 defects, VASP's r²SCAN levels on the same structures differed by 0.02 eV on average (0.8% of the first layer's HSE06 gap).", "notes": ["In HSE06's charge +2 the stack has rebonded well beyond the defect, and an atom over 5 Å away has moved by over 1 Å. Its energy and levels include that rearrangement.", "In HSE06's charge +2 one of the stack's own H atoms has left its bond (O162–H217), which makes another defect. Its energy and levels include that reaction.", "A cell of twice the area moves HSE06's energy of charge +2 by +0.18 eV, so the values aren't converged to better than that.", "No vacancy was annealed. An ionic glass can close up around an ionised one, so charge +2 may reach lower forms, which would raise its levels. In two bulk cells of amorphous IGZO, anneals gained 0.5 to 0.9 eV, though much of that may have been the glass's own ageing.", "The defect may have further levels in its own layer's wider gap, since a charge whose orbital lies in the bands of monolayer WSe₂ can't be kept on it here.", "A level within about 1 eV of an edge of amorphous Al₂O₃ may be that of a carrier which the glass traps by itself, beside the defect.", "At a level outside the gap of monolayer WSe₂, one of the two charges would in time give its carrier to those bands. It stays at the defect here, since this thin cell's gap is wider or its own atoms hold it."], "conventions": "Edges, levels and orbitals count from each functional's own valence edge of monolayer WSe₂, where that layer comes nearest to the defect. A formation energy has the Fermi level there, and exchanges atoms with O₂ molecules. Atoms keep their numbers in the clean stack. The near atoms' places count from the defect's centre, with z across the layers. Each is at its periodic image nearest that, so a bond may cross the cell's edge. An IAO charge is an atom's charge in our DFT code's intrinsic atomic orbitals. A distortion leaves out any shift of the whole sheet against the film.", "the_site_in_the_clean_stack_in_HSE06": {"atoms": [{"atom": "O190", "bonds_angstrom": ["Al 1.752", "Al 1.769", "Al 1.808"], "bond_angles_degrees": [99.5, 99.8, 153.9], "iao_charge": -0.93}], "distances_between_its_neighbours_angstrom": [2.69, 2.73, 3.47]}, "band_edges_eV": {"HSE06": {"monolayer WSe₂": {"valence": 0.0, "conduction": 1.75}, "amorphous Al₂O₃": {"valence": -2.28, "conduction": 3.15}}, "HISS": {"monolayer WSe₂": {"valence": 0.0, "conduction": 1.82}, "amorphous Al₂O₃": {"valence": -2.88, "conduction": 3.63}}, "TASK": {"monolayer WSe₂": {"valence": 0.0, "conduction": 1.49}, "amorphous Al₂O₃": {"valence": -1.75, "conduction": 4.37}}, "r²SCAN": {"monolayer WSe₂": {"valence": 0.0, "conduction": 1.41}, "amorphous Al₂O₃": {"valence": -1.61, "conduction": 2.68}}}, "lowest held charges as the Fermi level rises through the gap of monolayer WSe₂": {"HSE06": ["+2"], "HISS": ["+2"], "TASK": ["+2"], "r²SCAN": ["+2"]}, "charge_transition_levels": [{"charges": "+2/+1", "eV": {"HSE06": 2.98, "HISS": 3.31, "TASK": 3.03, "r²SCAN": 2.63}, "against monolayer WSe₂": {"over the conduction edge": ["HSE06", "HISS", "TASK", "r²SCAN"]}, "in_HSE06": {"both_charges_can_be_the_lowest": false, "mass_weighted_distortion_angstrom_root_u": 7.9, "note": "The two charges differ in their bonds, so the distortion and any relaxation energy include that rebonding, which may have a barrier.", "from the edges of monolayer WSe₂, eV": {"over_valence": 2.98, "under_conduction": -1.23}, "from the edges of amorphous Al₂O₃, eV": {"over_valence": 5.27, "under_conduction": 0.17}, "at the fixed atoms of charge +1": {"vertical_level_eV": -0.33, "relaxation_energy_eV": 3.32}, "eV in a cell of twice the area": 2.84}}, {"charges": "+2/0", "eV": {"HSE06": 2.12, "HISS": 2.36, "TASK": 2.23, "r²SCAN": 1.91}, "against monolayer WSe₂": {"over the conduction edge": ["HSE06", "HISS", "TASK", "r²SCAN"]}, "in_HSE06": {"both_charges_can_be_the_lowest": true, "mass_weighted_distortion_angstrom_root_u": 10.4, "note": "The two charges differ in their bonds, so the distortion and any relaxation energy include that rebonding, which may have a barrier.", "from the edges of monolayer WSe₂, eV": {"over_valence": 2.12, "under_conduction": -0.38}, "from the edges of amorphous Al₂O₃, eV": {"over_valence": 4.41, "under_conduction": 1.03}, "eV in a cell of twice the area": 2.04}}, {"charges": "+1/0", "eV": {"HSE06": 1.27, "HISS": 1.42, "TASK": 1.44, "r²SCAN": 1.19}, "against monolayer WSe₂": {"in the gap": ["HSE06", "HISS", "TASK", "r²SCAN"]}, "in_HSE06": {"both_charges_can_be_the_lowest": false, "mass_weighted_distortion_angstrom_root_u": 6.2, "note": "The two charges differ in their bonds, so the distortion and any relaxation energy include that rebonding, which may have a barrier.", "from the edges of monolayer WSe₂, eV": {"over_valence": 1.27, "under_conduction": 0.48}, "from the edges of amorphous Al₂O₃, eV": {"over_valence": 3.55, "under_conduction": 1.89}, "at the fixed atoms of charge 0": {"vertical_level_eV": -0.44, "relaxation_energy_eV": 1.71}, "eV in a cell of twice the area": 1.25}}], "U = E(q+1) + E(q−1) − 2E(q), in eV, by q": {"+1": {"HSE06": -1.72, "HISS": -1.89, "TASK": -1.59, "r²SCAN": -1.44}}, "charge_states": [{"charge": "+2", "formation_energy_eV": {"HSE06": 2.02, "HISS": 1.82, "r²SCAN": 2.65}, "in_HSE06": {"net_spin_moment_mu_B": 0, "atoms": [{"atom": "Al82", "bonds_angstrom": {"O122": 1.693, "O145": 1.713, "O166": 1.814, "O162": 1.887}, "bond_angles_degrees": [78.5, 95.0, 107.4, 115.2, 115.8, 137.8], "iao_charge": 1.36, "iao_charge_in_the_clean_stack": 1.33}, {"atom": "Al87", "bonds_angstrom": {"O130": 1.74, "O196": 1.806, "O205": 1.871, "O140": 1.871, "O166": 1.924}, "iao_charge": 1.3, "iao_charge_in_the_clean_stack": 1.31}, {"atom": "Al81", "bonds_angstrom": {"O175": 1.721, "O121": 1.792, "O140": 1.815, "O178": 1.855}, "bond_angles_degrees": [86.4, 102.6, 102.9, 110.1, 113.6, 139.2], "iao_charge": 1.34, "iao_charge_in_the_clean_stack": 1.3}, {"atom": "Al110", "bonds_angstrom": {"O174": 1.78, "O117": 1.792, "O164": 1.808, "O191": 1.844}, "bond_angles_degrees": [95.4, 103.9, 105.4, 107.3, 112.4, 129.3], "iao_charge": 1.34, "iao_charge_in_the_clean_stack": 1.31}, {"atom": "O205", "bonds_angstrom": {"Al87": 1.871, "Al107": 1.891, "Al93": 2.021, "Al103": 2.207}, "bond_angles_degrees": [92.3, 95.7, 101.5, 103.6, 110.7, 141.2], "iao_charge": -0.86, "iao_charge_in_the_clean_stack": -0.86}, {"atom": "O161", "bonds_angstrom": {"H217": 0.96, "Al60": 1.732}, "bond_angles_degrees": [125.9], "iao_charge": -0.82, "iao_charge_in_the_clean_stack": -0.87}, {"atom": "H219", "bonds_angstrom": {"O134": 1.033}, "iao_charge": 0.39, "iao_charge_in_the_clean_stack": 0.37}, {"atom": "O162", "bonds_angstrom": {"H218": 0.961, "Al68": 1.843, "Al82": 1.887}, "bond_angles_degrees": [98.4, 120.1, 124.3], "iao_charge": -0.79, "iao_charge_in_the_clean_stack": -0.67}], "distances_across_the_defect_angstrom": {"Al87–Al81": 3.31, "Al82–Al87": 3.47, "Al82–Al81": 4.41}, "new_bonds_angstrom": {"Al82–O162": 1.89, "Al87–O205": 1.87, "O134–H219": 1.03, "O161–H217": 0.96}, "broken_bonds_angstrom": {"Al110–O205": 2.43, "O161–H219": 1.46, "O162–H217": 3.39}, "largest_move_of_a_host_atom_angstrom": {"within 5 Å": 1.01, "beyond": 1.7}, "included_correction_for_periodic_images_eV": 0.35, "near_atoms_angstrom": {"Al81": [1.41, 0.04, -1.55], "O140": [0.36, -1.44, -1.72], "O166": [-1.59, -1.3, 0.98], "Al87": [-1.24, -1.83, -0.83], "O121": [2.09, 1.06, -0.25], "O122": [0.95, -0.74, 2.08], "Al82": [-0.7, -0.42, 2.29], "O130": [-2.3, -0.5, -1.22], "O144": [-1.12, 2.61, -0.08], "O175": [0.63, 1.18, -2.57], "O185": [2.36, -1.76, -0.12], "O145": [-1.13, 1.22, 2.49], "Al80": [2.38, -1.41, 1.61], "O196": [-0.37, -3.24, -0.12], "Al64": [-3.3, -0.79, 0.25], "Al56": [1.39, -3.01, -1.09], "Al62": [2.94, 1.4, 1.28], "Al68": [-1.02, -3.15, 1.64], "O178": [3.16, -0.23, -2.1], "O162": [-1.08, -2.07, 3.13], "O205": [-1.83, -2.95, -2.21], "Al93": [-0.49, -2.19, -3.52], "H218": [-0.67, -2.37, 3.95], "Al107": [-0.98, -4.51, -1.56], "O134": [-4.22, 0.54, 3.15], "Al103": [-4.0, -3.02, -1.82], "H219": [-4.26, -0.46, 3.4], "O161": [-4.52, -1.89, 3.29], "O117": [-1.48, -3.22, -4.75], "Al60": [-5.61, -2.11, 1.96], "H217": [-4.33, -2.53, 3.97], "O164": [-1.88, -5.47, -2.82], "Al110": [-2.66, -4.35, -4.02], "O174": [-4.28, -4.02, -3.37], "O191": [-3.24, -5.37, -5.44]}}, "change of HSE06's formation energy in a cell of twice the area, eV": 0.18, "higher_forms_without_the_electronic_search": {"r²SCAN": [{"eV_higher": 0.91, "net_spin_moment_mu_B": 0, "new_bonds_angstrom": {"Al50–O137": 1.9, "Al74–O193": 1.91, "Al78–O192": 1.89, "Al81–O185": 2.02, "Al82–O162": 1.86, "Al87–O175": 1.86, "Al98–O114": 1.93, "Al104–O178": 1.9, "O134–H219": 1.03, "O161–H217": 0.97}, "broken_bonds_angstrom": {"Al49–O192": 2.86, "Al50–O142": 2.5, "Al57–O178": 2.31, "Al68–O166": 2.87, "Al74–O152": 2.57, "Al74–O200": 3.33, "Al87–O196": 2.96, "Al95–O150": 2.6, "Al100–O169": 2.44, "Al104–O183": 2.29, "Al108–O137": 2.72, "Al112–O178": 2.92, "O161–H219": 1.5, "O162–H217": 3.45}}]}}, {"charge": "+1", "formation_energy_eV": {"HSE06": 5.01, "HISS": 5.13, "r²SCAN": 5.28}, "in_HSE06": {"net_spin_moment_mu_B": 1, "atoms": [{"atom": "Al82", "bonds_angstrom": {"O145": 1.725, "O166": 1.796, "O122": 1.837}, "bond_angles_degrees": [87.0, 113.6, 140.4], "iao_charge": 1.06, "iao_charge_in_the_clean_stack": 1.33}, {"atom": "Al87", "bonds_angstrom": {"O130": 1.744, "O196": 1.801, "O205": 1.861, "O140": 1.95, "O166": 1.963, "O118": 2.259}, "iao_charge": 1.27, "iao_charge_in_the_clean_stack": 1.31}, {"atom": "Al81", "bonds_angstrom": {"O175": 1.723, "O121": 1.796, "O140": 1.829, "O178": 1.88}, "bond_angles_degrees": [85.1, 100.8, 101.9, 108.2, 113.0, 144.3], "iao_charge": 1.29, "iao_charge_in_the_clean_stack": 1.3}, {"atom": "Al110", "bonds_angstrom": {"O174": 1.782, "O117": 1.794, "O164": 1.813, "O191": 1.858}, "bond_angles_degrees": [94.2, 103.1, 105.5, 105.6, 113.6, 130.4], "iao_charge": 1.33, "iao_charge_in_the_clean_stack": 1.31}, {"atom": "O205", "bonds_angstrom": {"Al87": 1.861, "Al107": 1.902, "Al93": 2.028, "Al103": 2.214}, "bond_angles_degrees": [93.0, 94.3, 97.9, 104.0, 111.8, 141.5], "iao_charge": -0.86, "iao_charge_in_the_clean_stack": -0.86}], "distances_across_the_defect_angstrom": {"Al82–Al87": 3.2, "Al87–Al81": 3.37, "Al82–Al81": 3.68}, "new_bonds_angstrom": {"Al68–O122": 2.02, "Al87–O118": 2.26, "Al87–O205": 1.86}, "broken_bonds_angstrom": {"Al110–O205": 2.34}, "largest_move_of_a_host_atom_angstrom": {"within 5 Å": 0.7, "beyond": 0.15}, "hirshfeld_spins": {"Al82": 0.39, "O122": 0.09, "Al80": 0.08}, "hyperfine_couplings_MHz": [{"atom": "Al82", "isotope": "Al-27", "isotropic": 628.6, "principal_values": [599.7, 601.2, 684.9]}, {"atom": "O122", "isotope": "O-17", "isotropic": -94.1, "principal_values": [-120.9, -81.4, -80.1]}, {"atom": "O121", "isotope": "O-17", "isotropic": -68.4, "principal_values": [-81.3, -62.1, -61.7]}, {"atom": "O145", "isotope": "O-17", "isotropic": -52.4, "principal_values": [-69.9, -44.4, -42.9]}], "localised_orbitals": [{"eV": 0.35, "spin": "up", "filling": 1.0, "share_on_the_near_atoms": 0.88, "largest_shares": {"Al82": 0.4, "O122": 0.1, "O121": 0.09, "O145": 0.07}}], "included_correction_for_periodic_images_eV": 0.11, "near_atoms_angstrom": {"Al82": [-0.43, -0.14, 1.72], "Al81": [1.31, 0.06, -1.52], "O140": [0.26, -1.42, -1.77], "O166": [-1.68, -1.23, 1.02], "O121": [2.01, 1.16, -0.28], "Al87": [-1.39, -1.84, -0.82], "O130": [-2.35, -0.44, -1.21], "O122": [0.48, -1.66, 2.2], "O185": [2.24, -1.71, -0.1], "O175": [0.57, 1.2, -2.58], "O144": [-1.18, 2.68, -0.11], "O145": [-1.09, 1.29, 2.42], "Al80": [2.15, -1.49, 1.65], "O196": [-0.42, -3.21, -0.14], "Al62": [2.82, 1.41, 1.26], "Al56": [1.3, -2.97, -1.09], "Al64": [-3.38, -0.7, 0.27], "O178": [3.08, -0.19, -2.07], "Al93": [-0.54, -2.1, -3.5], "O205": [-1.9, -2.92, -2.24], "O118": [-3.45, -2.49, -0.15], "Al107": [-1.03, -4.47, -1.57], "Al103": [-4.08, -2.96, -1.83], "O117": [-1.52, -3.15, -4.75], "O164": [-1.95, -5.43, -2.82], "Al110": [-2.7, -4.26, -3.99], "O174": [-4.34, -3.95, -3.38], "O191": [-3.28, -5.3, -5.42]}}, "change of HSE06's formation energy in a cell of twice the area, eV": 0.04}, {"charge": "0", "formation_energy_eV": {"HSE06": 6.27, "HISS": 6.55, "r²SCAN": 6.47}, "in_HSE06": {"net_spin_moment_mu_B": 0, "atoms": [{"atom": "Al82", "bonds_angstrom": {"O145": 1.756, "O166": 1.817, "O122": 1.882, "Al81": 2.624}, "bond_angles_degrees": [85.7, 103.8, 104.0, 113.3, 119.2, 124.5], "iao_charge": 0.91, "iao_charge_in_the_clean_stack": 1.33}, {"atom": "Al87", "bonds_angstrom": {"O130": 1.743, "O196": 1.794, "O205": 1.88, "O140": 1.921, "O166": 2.005}, "iao_charge": 1.24, "iao_charge_in_the_clean_stack": 1.31}, {"atom": "Al81", "bonds_angstrom": {"O175": 1.73, "O121": 1.816, "O140": 1.961, "Al82": 2.624}, "bond_angles_degrees": [94.8, 97.8, 99.2, 99.2, 133.8, 139.7], "iao_charge": 0.93, "iao_charge_in_the_clean_stack": 1.3}, {"atom": "O178", "bonds_angstrom": {"Al112": 1.84, "Al57": 1.861, "Al102": 1.894}, "bond_angles_degrees": [99.1, 101.0, 117.0], "iao_charge": -0.9, "iao_charge_in_the_clean_stack": -0.87}], "distances_across_the_defect_angstrom": {"Al82–Al81": 2.62, "Al87–Al81": 2.96, "Al82–Al87": 2.98}, "new_bonds_angstrom": {"Al68–O122": 2.07, "Al81–Al82": 2.62, "Al87–O205": 1.88}, "broken_bonds_angstrom": {"Al81–O178": 2.93}, "largest_move_of_a_host_atom_angstrom": {"within 5 Å": 0.74, "beyond": 0.25}, "localised_orbitals": [{"eV": 0.1, "spin": "both", "filling": 1.0, "share_on_the_near_atoms": 0.93, "largest_shares": {"Al82": 0.3, "Al81": 0.27, "O121": 0.06, "O122": 0.06}}], "included_correction_for_periodic_images_eV": 0.0, "near_atoms_angstrom": {"Al81": [0.62, 0.27, -0.94], "Al82": [-0.49, -0.13, 1.4], "O140": [0.19, -1.44, -1.79], "O121": [2.06, 1.16, -0.28], "O166": [-1.8, -1.34, 1.06], "Al87": [-1.41, -1.88, -0.83], "O175": [0.26, 1.3, -2.28], "O122": [0.47, -1.58, 2.11], "O130": [-2.42, -0.51, -1.21], "O145": [-1.04, 1.25, 2.33], "O185": [2.27, -1.75, -0.12], "O144": [-1.22, 2.7, -0.12], "Al80": [2.15, -1.51, 1.62], "O196": [-0.45, -3.23, -0.16], "Al56": [1.29, -2.92, -1.12], "Al62": [2.91, 1.44, 1.23], "Al64": [-3.42, -0.78, 0.28], "O178": [3.25, -0.21, -2.15], "Al112": [3.47, 1.42, -1.34], "O205": [-1.97, -2.99, -2.24], "Al57": [3.77, -1.72, -1.19], "Al102": [4.64, -0.18, -3.43]}}, "change of HSE06's formation energy in a cell of twice the area, eV": 0.02, "higher_forms_without_the_electronic_search": {"HSE06": [{"eV_higher": 0.15, "net_spin_moment_mu_B": 0, "new_bonds_angstrom": {"Al62–Al82": 2.68, "Al68–O122": 1.88, "Al87–O118": 2.26, "Al87–O205": 1.89, "Al88–O153": 1.95, "Al99–O123": 1.92}, "broken_bonds_angstrom": {"Al62–O123": 2.76, "Al88–O135": 2.36, "Al110–O205": 2.33}}], "r²SCAN": [{"eV_higher": 0.07, "net_spin_moment_mu_B": 0, "new_bonds_angstrom": {"Al62–Al82": 2.69, "Al68–O122": 1.88, "Al87–O118": 2.28, "Al87–O205": 1.89, "Al88–O153": 1.97, "Al99–O123": 1.95}, "broken_bonds_angstrom": {"Al62–O123": 2.76, "Al88–O135": 2.32, "Al110–O205": 2.36}}, {"eV_higher": 0.24, "net_spin_moment_mu_B": 0}]}}], "to_add_to_HSE06's_formation_energies_eV": {"with O from amorphous Al₂O₃ that is in equilibrium with the element Al": -5.04}, "agreement_of_the_functionals": {"formation_energies_of_one_sign": "3 of 3"}, "run_times": ["r²SCAN relaxation in our DFT code, 20 runs (219 to 220 atoms): 123 to 1,102 s each on 16 vCPUs (AMD EPYC, AMD EPYC 9755, Intel Xeon, Intel Xeon 6975P-C).", "search of the defect's forms with the learned potential PET-MAD, 2 runs (219 atoms): 426 to 489 s each on 16 vCPUs (AMD EPYC, Intel Xeon).", "r²SCAN single point with a search for lower states in our DFT code, 4 runs (219 to 220 atoms): 276 to 663 s each on 16 vCPUs (AMD EPYC, Intel Xeon).", "r²SCAN rough single points on the proposed forms in our DFT code, 4 runs (219 atoms): 95 to 197 s each on 16 vCPUs (AMD EPYC, AMD EPYC 9755, Intel Xeon).", "relaxations with a learned potential, and not DFT, 6 runs (219 atoms): 8 to 12 s each on one shared H100.", "HSE06 relaxation in our DFT code, 2 runs (220 to 440 atoms): 34 to 50 s each on one H200.", "HSE06 single point with a search for lower states in our DFT code (220 atoms): 45 s on one H200.", "HSE06 relaxation in our DFT code, 7 runs (219 to 439 atoms): 22 to 142 s each on one H100.", "HSE06 single point with a search for lower states in our DFT code, 5 runs (219 atoms): 41 to 148 s each on one H100.", "HISS single point with a search for lower states in our DFT code, 4 runs (219 to 220 atoms): 62 to 72 s each on one H100.", "TASK single point with a search for lower states in our DFT code, 3 runs (219 atoms): 15 to 20 s each on one H100.", "TASK single point with a search for lower states in our DFT code (220 atoms): 304 s on 16 vCPUs (AMD EPYC).", "r²SCAN relaxation in our DFT code (220 atoms): 30 s on one H100."]}